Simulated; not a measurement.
{"formula": "K2Zr(BO3)2", "space_group": "R-3m", "property": "point defect", "of": {"defect": "N on O's site"}, "method": {"name": "r²SCAN supercell at one k-point, searched from several starting structures in PBEsol, relaxed in VASP, given its energies by single points in our DFT code, corrected for its size, and set against HSE06's band edges", "program": "VASP 6.6.1 for the supercells' structures, with our DFT code for their energies, our DFT code for the band edges and the permittivity, our DFT code for the search for higher spins, and pydefect 0.10.1 for the correction", "known_error": "Twenty-four acceptors' levels were 0.26 eV from measured ones on average, and mostly too deep; formation energies were 0.5 eV off for Schottky and Frenkel pairs, nearly all in halides, and a like calculation of neutral oxygen vacancies was 0.8 eV off. All those tests but the oxygen vacancies' had VASP's energies for the supercells, and not our DFT code's. For those energies the cells weren't relaxed again in our DFT code, which would usually change the energies only slightly. A capture's relaxation and emission peak are more sensitive to that."}, "notes": ["Charges from +1 to −1 were calculated, in a supercell of 66 atoms whose images lie 10.0 Å apart. There, at one mean-value k-point, away from Γ, VASP relaxed eight defect structures with PBEsol, and then, with r²SCAN, the best at each charge that the defect held. A relaxation stops, often at its first step in the second functional, once it is predicted to gain under 4 meV more in the first or 8 meV in the second, and that gain is counted. One that runs out of steps may have up to 50 meV left. The size correction (after Kumagai and Oba) uses a static permittivity of 7.7 to 9.7 by axis.", "The remaining notes are on the crystal's structure and ground state.", "The gap in r²SCAN is typically 20 to 30% too narrow, by our tests."], "caution": "Some of these results are doubtful; see the notes after them.", "structure": {"cell": {"a": 5.297, "c": 17.456}, "sites": [["K", "6c", 0, 0, 0.21], ["Zr", "3a", 0, 0, 0], ["B", "6c", 0, 0, 0.404], ["O", "18h", 0.15, 0.85, 0.5955]], "relaxed_in": "r²SCAN", "starting_structure": "a measured one from the Crystallography Open Database"}, "values": {"host_band_gap_eV": 5.3, "stable_charges": [1, 0, -1], "transition_levels": [{"charges": "+1/0", "above_valence_band_eV": null, "below_conduction_band_eV": null}, {"charges": "0/-1", "above_valence_band_eV": 2.35, "below_conduction_band_eV": 2.94}], "formation_energy_with_fermi_level_at_valence_band_top_eV": {"+1": null, "0": 2.17, "-1": 4.53}, "formation_energy_with_fermi_level_in_mid_gap_eV": 1.88, "growth_for_these_energies": {"favours_the_defect": "most", "chemical_potentials_from_elements_at_0_K_eV": {"N": -1.03, "O": -3.86}, "in_equilibrium_with": ["N₂ gas at 1000 K and 1 bar", "solid BN from the Materials Project", "solid K₄B₂O₅ (structure by analogy)", "solid K₄Zr₅O₁₂ from the Materials Project"]}, "unpaired_electrons": {"+1": null, "0": 1, "-1": 0}, "capture_of_a_carrier": {"charge_before": 0, "captures": "electron", "zero_phonon_line_eV": 2.95, "relaxation_energy_eV": 1.26, "mean_phonon_energy_meV": 84, "huang_rhys_factor": 14.9, "classical_barrier_to_nonradiative_capture_eV": 0.57, "emission_peak_if_radiative_eV": 1.69, "emission_width_at_300_K_eV": 0.8}}, "ground_state": {"method": "r²SCAN", "program": "our DFT code", "energy_above_hull_meV_per_atom": 0, "magnetic_order": "none"}, "notes_on_the_results": {"notes": ["Aligned by the mean electrostatic potential, HSE06's valence-band top lies 0.81 eV below r²SCAN's, and its conduction-band bottom 0.35 eV above r²SCAN's, whose gap is 4.13 eV with the supercell's settings. Unless it is said below, a deep level stays put while those edges move, so its depth changes by that edge's shift.", "The formation energies and levels are from single points in our DFT code with r²SCAN, at the same k-point, on the structures that VASP relaxed: the perfect cell's and the defect's at charges of +1, 0 and −1. The elements' energies are our DFT code's too, as the chemical potentials are. The structures, the spins, the orbitals that decide which states count and the relaxation that follows a capture are VASP's. So are r²SCAN's own gap and band edges above, and the energy by which the perfect crystal traps a carrier, which therefore compares only roughly with the energies here.", "At a charge of −1, it has 1 B at 1.40 Å and 1 Zr at 1.97 Å, where O had 1 B at 1.38 Å and 1 Zr at 2.09 Å. At a charge of 0, with one unpaired electron and 73% of the atoms' spin on one N, it has 1 B at 1.42 Å and 1 Zr at 2.17 Å, where O had 1 B at 1.38 Å and 1 Zr at 2.09 Å. At a charge of +1, with two unpaired electrons and 69% of the atoms' spin on one N, it has 1 B at 1.49 Å and 1 Zr at 2.28 Å, where O had 1 B at 1.38 Å and 1 Zr at 2.09 Å.", "Where a closed shell's last filled and first empty orbitals lay close in energy and were at least partly localised, our DFT code relaxed it in r²SCAN both without spin and as a triplet. For the charge of +1, where they lay 0.26 eV apart, the triplet was then relaxed in VASP too, and there it lies 0.53 eV lower than the closed shell, and so takes its place. No state with opposed spins and no net moment was sought.", "At a charge of 0 the defect can capture an electron from the conduction-band bottom, which frees 2.95 eV. The atoms then move, by 1.8 amu^½ Å in mass-weighted distance, and give 1.26 eV to phonons, so the emission peaks at 1.69 eV. Of that relaxation, 0.44 eV is the correction for the cell's size, mostly for the ions' polarisation beyond it. The motion and its forces are only those within the cell. By the forces that set off that motion, the phonons' mean energy is 84 meV, and so the Huang–Rhys factor is 15. That makes the band 0.77 eV wide at half its height in the cold, and 0.80 eV at 300 K. The two states' parabolas cross 0.57 eV up, which is the classical barrier to capture without light. Any error in HSE06's gap passes into these energies. Stiff modes rule the phonons' mean energy, so the Huang–Rhys factor is a lower bound. The electron is taken from its band's edge, though by this method it first traps itself in this crystal, by 0.34 eV, which would lower the zero-phonon line by as much. In our tests in GaN, this method's emission peaks were 0.15 to 0.9 eV too low.", "N₂ and O₂ are taken as no richer than at 1000 K and 1 bar, and all else is at 0 K. With the Fermi level less than 0.77 eV below the conduction-band bottom its energy is below zero, so it would form until it had pushed the Fermi level back.", "The level (+1/0) lies inside r²SCAN's own valence band, and would leave the gap if it moved with that edge to HSE06's. Each charge's spin was chosen at a k-point that splits degenerate levels, and in PBEsol unless another came close there or a triplet was run as above, so a higher one may be the true one. Only the nearest neighbours are listed, so longer bonds may be left out. HSE06 often makes so wide a gap too narrow, by a few tenths of an eV or, in the widest, by over 2 eV, so levels may lie further from one edge or both than is given, and one just inside the true gap may be missed. The edges' error also passes into the formation energies of charged states, and of those with a shallow or localised carrier.", "With two or more holes, this defect may have a lower structure than the search found, since the atoms around it can then bond or move in more ways than were tried. So the values that this is likeliest to change aren't given, and the others are for the structures that were found."]}, "run_times": {"this_property": ["Our DFT code, r²SCAN single point (11 atoms, 108 k-points): 6 s on 4 vCPUs (Intel Xeon).", "Our DFT code, HSE06 single point with band energies (11 atoms, 50 k-points, bands at 1 k-point): 9 s on 16 vCPUs (AMD EPYC).", "Our DFT code, r²SCAN single point with band energies (11 atoms, 196 k-points, bands at 4 k-points): 6 s on 4 vCPUs (Intel Xeon).", "Our DFT code, r²SCAN DFPT Γ-point phonons, permittivity and Born charges with their ground state (11 atoms, 108 k-points, further k-points of its own for the field's response): 14 s on 16 vCPUs (Intel Xeon).", "pydefect, finite-size charge corrections, 12 runs: 1 to 4 s each on 4 vCPUs, summing to 28 s.", "Our DFT code, r²SCAN relaxation of a supercell's atoms, to compare its spins, 2 runs (66 atoms, 1 k-point): 80 s (2 steps) and 8.1 min (spin-polarised, 6 steps) on 4 vCPUs (Intel Xeon).", "Our DFT code, r²SCAN single point, 4 runs (66 atoms, 1 k-point): from 14 s to 55 s (spin-polarised) on 4 vCPUs (Intel Xeon), summing to 2.1 min.", "Its runs, timed or not, include those on the perfect crystal, and any on an element, but not those behind its hull of competing phases."]}}